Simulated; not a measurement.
{"formula": "Rb2SrPuBr8", "space_group": "P-1", "property": "magnetic ground state among collinear orders", "method": {"name": "r²SCAN+U (U = 1 eV on Pu)", "program": "dft", "known_error": "Our tests don't give its error for the magnetic order of a compound of Np or Pu, and it can choose the wrong order, or give one to a crystal that really has none."}, "notes": ["The moments are spins alone, and a site's is that within a sphere whose radius is about 0.4 of its atom's shortest bond.", "A label such as Br3 counts that element's sites, in the structure's order.", "The values with spin–orbit coupling rest on a further run, with no atom moved and the spins started along c. All the others leave it out. A small change in an actinide's spin doesn't show that the coupling matters little.", "The moments on plutonium are the spins alone, without the orbital moment, which opposes the spin and is usually as large or larger. The real moments on plutonium, and their order, may be quite different, or they may vanish."], "caution": "Some of these results are doubtful; see the notes after them.", "values": {"magnetic_order": "ferromagnetic", "kind_of_order_is_decided_in_this_method": false, "net_moment_μB_per_formula_unit": 4.0, "magnetisation_T": 0.099, "site_moments_μB": {"Pu": 4.05, "Br3": -0.06, "Br1": -0.04, "Br4": -0.03}, "with_spin_orbit": {"sizes_of_spin_moments_μB": {"Pu": 3.84}, "net_spin_moment_μB_per_formula_unit": 3.87}, "without_it_on_the_same_k_points": {"sizes_of_spin_moments_μB": {"Pu": 4.05}, "net_spin_moment_μB_per_formula_unit": 4.0}, "list_of_orders": [{"order": "spins opposed in none of the Pu–Pu pairs at 6.49 Å, all at 8.67 Å and none at 9.23 Å", "energy_meV_per_magnetic_atom": -1.5}, {"order": "spins opposed in all of the Pu–Pu pairs at 6.49 Å, all at 8.67 Å and none at 9.23 Å", "energy_meV_per_magnetic_atom": -1.2}, {"order": "spins opposed in all of the Pu–Pu pairs at 6.49 Å, all at 8.67 Å and all at 9.23 Å", "energy_meV_per_magnetic_atom": -1.0}, {"order": "spins opposed in none of the Pu–Pu pairs at 6.49 Å, none at 8.67 Å and all at 9.23 Å", "energy_meV_per_magnetic_atom": -0.8}, {"order": "parallel spins", "energy_meV_per_magnetic_atom": 0}]}, "structure": {"cell": {"a": 6.488, "b": 8.67, "c": 9.235, "alpha": 79.65, "beta": 69.85, "gamma": 75.48}, "sites": [["Rb", "2i", 0.3592, 0.4626, 0.7822], ["Sr", "1a", 0, 0, 0], ["Pu", "1f", 0.5, 0, 0.5], ["Br", "2i", 0.1172, 0.8787, 0.669], ["Br", "2i", 0.1557, 0.6587, 0.0998], ["Br", "2i", 0.2675, 0.3083, 0.4728], ["Br", "2i", 0.4945, 0.0422, 0.7968]], "relaxed_in": "r²SCAN+U (U = 1 eV on Pu)", "starting_structure": "a calculated one from the Alexandria database"}, "ground_state": {"method": "r²SCAN+U", "program": "dft", "energy_above_hull_meV_per_atom": 56}, "notes_on_the_results": {"notes": ["By their coarse meshes of k-points, the list's energies can be several meV off.", "The crystal's relaxation moved far from the starting structure.", "The crystal's relaxation began in space group P2/m with 12 atoms in the primitive cell, and didn't keep that symmetry.", "The magnetic order is undecided, since the lowest states are too close to rank with confidence. One of them has opposed spins and no net moment, and the values are for another.", "No state is clearly lower than this one, of those found from 12 collinear starts. The list's distances and energies, per Pu, are from rougher runs with fewer k-points, on the structure relaxed from parallel spins. With the full k-points, and relaxed only where that promised a gain, the best other state lies 0.1 meV per Pu lower. That is so slight that parallel spins are shown by convention. The list leaves out further states, from −0.6 up.", "The electrons with a U may settle in several states, and this is the lowest that a search found in this cell. The orbitals with a U have less symmetry than the starting structure, and the atoms were free to follow. An order of f orbitals can distort a crystal far more here than it really does."]}}